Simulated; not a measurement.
{"formula": "BaSr3Cu4", "space_group": "P3m1", "property": "electric field gradients and quadrupole couplings", "method": {"name": "r²SCAN+rVV10", "program": "dft", "known_error": "In our tests on 74 crystals, 83 quadrupole couplings of various elements lay typically 10% from the measured ones, and within 25% four times in five, though small ones can be far off."}, "notes": ["The gradients are for atoms at rest. Vzz is the tensor's principal value of largest size. A coupling is the size of eQVzz/h, for the isotope's tabulated quadrupole moment Q (Stone, IAEA, INDC(NDS)-0833, 2021). A site's number counts its element's sites in the structure's order."], "caution": "Some of these results are doubtful; see the notes after them.", "structure": {"cell": {"a": 4.302, "c": 15.779}, "sites": [["Ba", "1a", 0, 0, 0], ["Sr", "1a", 0, 0, 0.2605], ["Sr", "1b", "1/3", "2/3", 0.4976], ["Sr", "1b", "1/3", "2/3", 0.7488], ["Cu", "1a", 0, 0, 0.6229], ["Cu", "1b", "1/3", "2/3", 0.136], ["Cu", "1c", "2/3", "1/3", 0.1358], ["Cu", "1c", "2/3", "1/3", 0.623]], "relaxed_in": "r²SCAN+rVV10", "starting_structure": "a calculated one from the Open Quantum Materials Database"}, "values": {"sites": {"Ba": {"Vzz_1e21_V_per_m2": -7.17, "asymmetry": 0.0, "isotope": "137Ba", "quadrupole_coupling_size_MHz": 40.9, "highest_NQR_line_MHz": 20.5}, "Sr1": {"Vzz_1e21_V_per_m2": -0.65, "asymmetry": 0.0, "isotope": "87Sr", "quadrupole_coupling_size_MHz": 4.79, "highest_NQR_line_MHz": 0.798}, "Sr2": {"Vzz_1e21_V_per_m2": -0.9, "asymmetry": 0.0, "isotope": "87Sr", "quadrupole_coupling_size_MHz": 6.61, "highest_NQR_line_MHz": 1.1}, "Sr3": {"Vzz_1e21_V_per_m2": -0.94, "asymmetry": 0.0, "isotope": "87Sr", "quadrupole_coupling_size_MHz": 6.93, "highest_NQR_line_MHz": 1.16}, "Cu1": {"Vzz_1e21_V_per_m2": 4.73, "asymmetry": 0.0, "Vzz_axis": "along c", "isotope": "63Cu", "quadrupole_coupling_size_MHz": 25.1, "highest_NQR_line_MHz": 12.6}, "Cu2": {"Vzz_1e21_V_per_m2": 4.92, "asymmetry": 0.0, "Vzz_axis": "along c", "isotope": "63Cu", "quadrupole_coupling_size_MHz": 26.2, "highest_NQR_line_MHz": 13.1}, "Cu3": {"Vzz_1e21_V_per_m2": 4.98, "asymmetry": 0.0, "Vzz_axis": "along c", "isotope": "63Cu", "quadrupole_coupling_size_MHz": 26.5, "highest_NQR_line_MHz": 13.2}, "Cu4": {"Vzz_1e21_V_per_m2": 4.66, "asymmetry": 0.0, "Vzz_axis": "along c", "isotope": "63Cu", "quadrupole_coupling_size_MHz": 24.8, "highest_NQR_line_MHz": 12.4}}}, "ground_state": {"method": "r²SCAN+rVV10", "program": "dft", "energy_above_hull_meV_per_atom": 4, "magnetic_order": "none"}, "notes_on_the_results": {"notes": ["By Löwdin's projections, Cu1's d orbitals hold 9.79 electrons, and dxy + dx²−y² − (dxz + dyz)/2 − dz² is 0.00, with z along the axis of Vzz; Cu2's d orbitals hold 9.78 electrons, and dxy + dx²−y² − (dxz + dyz)/2 − dz² is 0.00, with z along the axis of Vzz; Cu3's d orbitals hold 9.78 electrons, and dxy + dx²−y² − (dxz + dyz)/2 − dz² is 0.00, with z along the axis of Vzz. These counts move charge from anions to cations, so they compare only between sites with like neighbours, and to about 0.03 electron. A positive imbalance makes Vzz more positive, but uneven p orbitals, which aren't counted, often outweigh it.", "At Ba, Sr1, Sr2 and Sr3, a coarser mesh of k-points may change the gradient by up to a quarter, or by 0.04 × 10²¹ V/m² where it is small."]}, "run_times": {"this_property": ["r²SCAN+rVV10 single point with electric field gradients, 2 runs (8 atoms): 25 s (900 k-points) and 39 s (1,800 k-points) on 16 vCPUs (AMD EPYC).", "r²SCAN+rVV10 single point (8 atoms, 450 k-points): 96 s on 4 vCPUs (AMD EPYC).", "Together these used 23 vCPU-minutes."]}}